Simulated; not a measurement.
{"formula": "HfPd9Bi2", "space_group": "P4/mmm", "property": "Bader charges", "method": {"name": "r²SCAN, with Bader's analysis of the density", "program": "our DFT code", "known_error": "In our tests on over 100 crystals, our DFT code's and VASP's mean charges of an element differed by 0.01 e in the median, and by about 0.3 e at most, in perchlorates, where our DFT code's match a calculation with all the electrons."}, "notes": ["Sites are numbered by element in the order of the structure's list, and are given only where an element's atoms differ by 0.05 e or more.", "A Bader charge is not an oxidation state: in a salt it's usually smaller, and in an alloy it also counts how the atoms share the space.", "Our own script averages the atoms' charges, and gives any maximum of the density on a bond between two like atoms of a non-metal or metalloid to those atoms.", "Electrons between the atoms, as in an electride, count as an atom's unless the density has a maximum there.", "The values leave out spin–orbit coupling."], "structure": {"cell": {"a": 4.056, "c": 12.24}, "sites": [["Hf", "1a", 0, 0, 0], ["Pd", "1c", 0.5, 0.5, 0], ["Pd", "2e", 0, 0.5, 0.5], ["Pd", "2h", 0.5, 0.5, 0.3285], ["Pd", "4i", 0, 0.5, 0.1559], ["Bi", "2g", 0, 0, 0.3322]], "relaxed_in": "r²SCAN", "starting_structure": "a calculated one from the Alexandria database"}, "values": {"mean_charges_e": {"Hf": 1.86, "Pd": -0.34, "Bi": 0.61}, "charges_of_unlike_sites_e": {"Pd1": -0.49, "Pd2": -0.22, "Pd3": -0.24, "Pd4": -0.41}, "mean_basin_volumes_Å3": {"Hf": 12.4, "Pd": 16.8, "Bi": 19.1}}, "ground_state": {"method": "r²SCAN", "program": "our DFT code", "energy_above_hull_meV_per_atom": 20, "magnetic_order": "none"}, "run_times": {"this_property": ["Our DFT code, r²SCAN single point with Bader charges (12 atoms, 432 k-points): 43 s on 4 vCPUs (AMD EPYC)."]}}